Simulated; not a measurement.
{"formula": "CaNi4Sn2", "space_group": "I4/mcm", "property": "dilute substitutional solute", "of": {"solute": "Si"}, "method": {"name": "r²SCAN supercell, relaxed in a fixed cell and corrected for its strain", "program": "dft", "known_error": "In pure non-magnetic metals, plain r²SCAN missed 22 measured heats of solution by 0.13 eV on average and up to 0.5, 32 changes of volume by 0.6 Å³ and up to 3.8, with transition metals' the worst, and 18 bindings with a vacancy by 0.07 eV and up to 0.2, and all three heats at saturation were 0.3 to 0.7 eV too high; no compound was checked."}, "notes": ["One atom of Si took the place of one of Sn or Ni or Ca in a supercell of 56 atoms that repeats every 10.8 Å, and the atoms were relaxed in the fixed cell. Each of three unlike sites was calculated.", "The values leave out spin–orbit coupling."], "caution": "Some of these results are doubtful; see the notes after them.", "values": {"replaces": "Sn", "heat_of_solution_from_its_element_eV": -1.23, "chemical_potential_of_the_replaced_atom_for_that_heat_from_its_element_eV": -0.72, "heat_of_solution_at_saturation_eV": 0.52, "change_of_volume_Å3_per_solute_atom": -9.8}, "structure": {"cell": {"a": 7.652, "c": 7.774}, "sites": [["Ca", "4a", 0, 0, 0.25], ["Ni", "16l", 0.1388, 0.6388, 0.1645], ["Sn", "8h", 0.341, 0.841, 0]], "relaxed_in": "r²SCAN", "starting_structure": "a calculated one from the Materials Project"}, "ground_state": {"method": "r²SCAN", "program": "dft", "energy_above_hull_meV_per_atom": 0, "magnetic_order": "none"}, "notes_on_the_results": {"notes": ["Its heat of solution on Sn is −1.23 eV, counted from Si (space group Fd-3m), so dissolving it gives off heat. That is for the growth of the host that favours the solute most, with a chemical potential, counted from the element at 0 K, of −0.72 eV for Sn, in equilibrium with elemental Ni and solid CaSn from the Materials Project. The heat would be −0.12 eV on Ni and 0.79 eV on Ca, in the growth that favours each. So those differences needn't be site preferences. The Si prefers the site of Sn to that of Ni by 1.18 eV where the host is grown poorest in Sn, the site of Sn to that of Ni by 0.83 eV where it is poorest in Ni, and the site of Sn to that of Ni by 1.00 eV where it is poorest in Ca. At saturation the heat on Sn is 0.52 eV, with chemical potentials, counted from the elements at 0 K, of −1.75 eV for Si and −0.72 eV for Sn, in equilibrium with elemental Ni, solid CaSn from the Materials Project and solid Ni₃Si from the Materials Project. The higher the heat at saturation, the less dissolves.", "With the Si on Sn, relaxing moves the nearest atoms: 8 Ni by 0.04 to 0.29 Å inwards. The Si ends 0.14 Å off the site, and as nearest neighbours has 8 Ni at 2.36 to 2.57 Å. By the cell's stress and the host's bulk modulus, each atom of Si would shrink the crystal by 9.8 Å³, or 60% of a mean atom's volume. For the fixed cell's strain, 0.03 eV has been taken off its energy there. For a large misfit, larger cells changed the heats by up to 0.2 eV in our three tests, and may change them by more. This state has no moments, and no run started with one on the solute.", "On Ni the Si would change the volume by +5.6 Å³, and has 5 Ni at 2.30 to 3.07 Å and 4 Sn at 2.71 to 2.79 Å. On Ca it would change the volume by −5.2 Å³, ends 0.77 Å off the site, and has 6 Ni at 2.21 to 2.53 Å.", "No site between the atoms was calculated. Each cell was relaxed again after the Si had been pushed 0.3 Å off its place, so that no symmetry could hold it. That lowered the cell's energy by 1.13 eV for the lone Si on Ca, and the results above are for that form. A lower form may still have been missed. Zero-point motion and the entropy of vibrations are left out."]}, "run_times": {"this_property": ["Choice of a supercell: 2 s on 16 vCPUs (AMD EPYC).", "r²SCAN single point, 14 runs: from 42 s (56 atoms, 16 k-points, spin-polarised) to 6.7 min (56 atoms, 200 k-points) on 16 vCPUs (AMD EPYC), summing to 38 min.", "r²SCAN relaxation in a fixed cell, 10 runs (56 atoms, 16 k-points): from 25 s (4 steps) to 3.0 min (13 steps) on 16 vCPUs (AMD EPYC), summing to 11 min.", "Together these used 13 vCPU-hours.", "Its runs, timed or not, include those on the perfect crystal, but not any shared ones behind its elements' energies and its competing phases."]}}